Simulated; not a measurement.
{"formula": "Sc4Ru2PtSn", "space_group": "R-3m", "property": "Bader charges", "method": {"name": "r²SCAN, with Bader's analysis of the density", "program": "our DFT code", "known_error": "In our tests on over 100 crystals, our DFT code's and VASP's mean charges of an element differed by 0.01 e in the median, and by about 0.3 e at most, in perchlorates, where our DFT code's match a calculation with all the electrons."}, "notes": ["Sites are numbered by element in the order of the structure's list, and are given only where an element's atoms differ by 0.05 e or more.", "A Bader charge is not an oxidation state: in a salt it's usually smaller, and in an alloy it also counts how the atoms share the space.", "Our own script averages the atoms' charges, and gives any maximum of the density on a bond between two like atoms of a non-metal or metalloid to those atoms.", "Electrons between the atoms, as in an electride, count as an atom's unless the density has a maximum there.", "The values leave out spin–orbit coupling."], "values": {"mean_charges_e": {"Sc": 1.54, "Ru": -1.52, "Pt": -2.02, "Sn": -1.1}, "charges_of_unlike_sites_e": {"Sc1": 1.5, "Sc2": 1.58}, "mean_basin_volumes_Å3": {"Sc": 10.4, "Ru": 24.6, "Pt": 26.3, "Sn": 26.1}}, "structure": {"cell": {"a": 4.651, "c": 22.965}, "sites": [["Sc", "6c", 0, 0, 0.1194], ["Sc", "6c", 0, 0, 0.3709], ["Ru", "6c", 0, 0, 0.2495], ["Pt", "3a", 0, 0, 0], ["Sn", "3b", 0, 0, 0.5]], "relaxed_in": "r²SCAN", "starting_structure": "a calculated one from the Alexandria database"}, "ground_state": {"method": "r²SCAN", "program": "our DFT code", "energy_above_hull_meV_per_atom": 76, "magnetic_order": "none"}, "run_times": {"this_property": ["Our DFT code, r²SCAN single point with Bader charges (8 atoms, 784 k-points): 18 s on 4 vCPUs (AMD EPYC)."]}}